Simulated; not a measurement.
{"formula": "NbPd4Au3", "space_group": "I4/mmm", "property": "Bader charges", "method": {"name": "r²SCAN, with Bader's analysis of the density", "program": "our DFT code", "known_error": "In our tests on over 100 crystals, our DFT code's and VASP's mean charges of an element differed by 0.01 e in the median, and by about 0.3 e at most, in perchlorates, where our DFT code's match a calculation with all the electrons."}, "notes": ["Sites are numbered by element in the order of the structure's list, and are given only where an element's atoms differ by 0.05 e or more.", "A Bader charge is not an oxidation state: in a salt it's usually smaller, and in an alloy it also counts how the atoms share the space.", "Our own script averages the atoms' charges, and gives any maximum of the density on a bond between two like atoms of a non-metal or metalloid to those atoms.", "Electrons between the atoms, as in an electride, count as an atom's unless the density has a maximum there.", "The values leave out spin–orbit coupling."], "values": {"mean_charges_e": {"Nb": 1.58, "Pd": -0.18, "Au": -0.29}, "charges_of_unlike_sites_e": {"Au1": -0.56, "Au2": -0.16}, "mean_basin_volumes_Å3": {"Nb": 12.6, "Pd": 15.7, "Au": 17.9}}, "structure": {"cell": {"a": 4.041, "c": 15.815}, "sites": [["Nb", "2a", 0, 0, 0], ["Pd", "8g", 0, 0.5, 0.1187], ["Au", "2b", 0, 0, 0.5], ["Au", "4e", 0, 0, 0.2546]], "relaxed_in": "r²SCAN", "starting_structure": "a calculated one from the Alexandria database"}, "ground_state": {"method": "r²SCAN", "program": "our DFT code", "energy_above_hull_meV_per_atom": 26, "magnetic_order": "none"}, "run_times": {"this_property": ["Our DFT code, r²SCAN single point with Bader charges (8 atoms, 800 k-points): 24 s on 4 vCPUs (AMD EPYC)."]}}